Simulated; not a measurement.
{"formula": "Cs2VBr2Cl4", "space_group": "I4/mmm", "property": "band gap", "method": {"name": "HSE06, without phonons or spin–orbit coupling", "program": "dft", "known_error": "In our tests on 44 magnetic insulators of 3d metals, HSE06 missed the measured gap, mostly an edge of absorption, by 0.7 eV on average, and was usually too wide."}, "notes": ["The least direct gap is taken within one spin.", "HSE06 can hold up moments and open a false gap in a compound that is really a metal, as many with one d electron or a mixed valence are.", "Coordinates of k are in the reciprocal axes of the conventional cell.", "The remaining notes are on the crystal's structure and ground state.", "r²SCAN+U+rVV10 can choose the wrong magnetic order, or give one to a crystal that really has none.", "A U can give moments to a compound with one d electron that really has none, as it does the metal SrVO₃, and VO₂, whose ions really pair."], "caution": "The crystal's structure or ground state is in some doubt; see the notes after the results.", "structure": {"cell": {"a": 7.335, "c": 10.101}, "sites": [["Cs", "4d", 0, 0.5, 0.25], ["V", "2a", 0, 0, 0], ["Br", "4e", 0, 0, 0.2486], ["Cl", "8h", 0.2231, 0.2231, 0]], "relaxed_in": "r²SCAN+U+rVV10 (U = 1 eV on V)", "starting_structure": "a calculated one from the Alexandria database"}, "values": {"band_gap_eV": 1.96, "gap_type": "between opposite spins", "valence_top_at": "Γ", "conduction_bottom_at": "zone-boundary point k = (0, 0, 1)", "least_direct_gap_eV": 2.08, "least_direct_gap_at": "Γ", "sizes_of_the_largest_moments_within_atomic_spheres_μB": {"V": 0.96}}, "ground_state": {"method": "r²SCAN+U+rVV10", "program": "dft", "energy_above_hull_meV_per_atom": 14, "band_gap_eV": 0.9, "magnetic_order": "ferromagnetic", "kind_of_order_is_decided_in_this_method": false}, "notes_on_the_results": {"notes": ["The valence top is in the minority spin, and the conduction bottom in the other.", "The remaining notes are on the crystal's structure and ground state.", "The magnetic order is undecided, since the lowest states are too close to rank with confidence. The spins lie 7.2 Å or more apart and hardly couple, so they would be paramagnetic at all but the lowest temperatures.", "The gap depends on the order: in r²SCAN+U+rVV10 and on the same k-points, another state, with opposed spins and no net moment, has a gap that is 0.19 eV wider."]}, "run_times": {"this_property": ["HSE06 single point with band energies (9 atoms, 3×3×3 k-mesh, bands at 5 k-points, spin-polarised): 28 s on 16 vCPUs (Intel Xeon)."]}}